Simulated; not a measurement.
{"formula": "Ca3As4", "space_group": "Fdd2", "property": "spin–orbit splittings at the band edges", "method": {"name": "r²SCAN with spin–orbit coupling", "program": "dft", "known_error": "In our tests on 11 semiconductors with no atom heavier than tellurium, r²SCAN's split-off energies were typically 5% under the measured ones (in Carrier and Wei, arXiv:cond-mat/0403409), while its gaps are usually too narrow, and its spin splittings have had only one test against measurement (Sakano et al., arXiv:1205.3005)."}, "notes": ["The bands, and so the gap, were made self-consistent with spin–orbit coupling, with no atom moved.", "Coordinates of k are in the reciprocal axes of the conventional cell."], "caution": "The crystal's structure or ground state is in some doubt; see the notes after the results.", "structure": {"cell": {"a": 14.242, "b": 16.889, "c": 5.686}, "sites": [["Ca", "8a", 0, 0, 0], ["Ca", "16b", 0.0045, 0.1669, 0.4563], ["As", "16b", 0.0831, 0.3312, 0.4636], ["As", "16b", 0.0889, 0.4949, 0.0034]], "relaxed_in": "r²SCAN+rVV10", "starting_structure": "a calculated one, made by putting other elements into a structure from the Materials Project or the Crystallography Open Database and relaxing it with the learned potential PET-OMat"}, "values": {"r²SCAN_gap_without_the_coupling_eV": 0.69, "r²SCAN_gap_with_the_coupling_eV": 0.68, "valence_top_at": "near k = (0, 0, 0.44)", "conduction_bottom_at": "Γ", "valence_spin_splitting_meV": 0, "conduction_spin_splitting_meV": 0, "conduction_spin_splitting_coefficient_α_eV_Å": 0.14}, "ground_state": {"method": "r²SCAN+rVV10", "program": "dft", "energy_above_hull_meV_per_atom": 3, "magnetic_order": "none"}, "notes_on_the_results": {"notes": ["Without the coupling, neither edge is a threefold level that lies clear of the other bands, so no split-off energy is given.", "Spins at the valence edge: the band's two branches lie within 1 meV of each other. The edge is a valley away from the k-points at which time reversal makes them meet, so it has no linear coefficient. Of such points the band comes nearest to the edge at the zone-boundary point k = (0.5, 0.5, 0.5), 113 meV lower, near which its branches part by 2αk, with α of 0.72 eV Å along [1 −3 3], 0.08 roughly along [1 1 3], and next to nothing at right angles to both.", "Spins at the conduction edge: the band's two branches lie within 1 meV of each other. Near Γ they part by 2αk, with a linear coefficient α of 0.14 eV Å along [0 1 0] and next to nothing across it. The spins keep mostly to one axis, along [1 0 0]. Their component along it makes up 100% of their squared length, with each direction of k weighted by its splitting squared. Rashba's pattern makes up 50% of the spins' squared length, with the same weights.", "The remaining notes are on the crystal's structure and ground state.", "At its size, the gap in r²SCAN+rVV10 is typically 20 to 40% too narrow, by our tests, and can be under half the real one."]}, "run_times": {"this_property": ["r²SCAN single point, 2 runs (14 atoms): 13 s (24 k-points) and 41 s (160 k-points) on 4 vCPUs (AMD EPYC).", "r²SCAN single point with band energies (14 atoms, 81 k-points, bands at 77 k-points): 21 s on 16 vCPUs (AMD EPYC).", "r²SCAN single point with band energies (14 atoms, 81 k-points, bands at 18 k-points): 38 s on 4 vCPUs (AMD EPYC).", "r²SCAN+SOC single point with band energies (14 atoms, 48 k-points, with a search for the band edges over many further k-points): 96 s on 16 vCPUs (AMD EPYC).", "Together these used 37 vCPU-minutes."]}}